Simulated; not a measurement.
{"formula": "Ce8C3O4N", "space_group": "R-3m", "property": "relaxed structure and formation energy", "method": {"name": "r²SCAN", "program": "dft", "known_error": "On compounds other than oxides and halides in our tests, it missed measured formation enthalpies by 0.06 eV per atom and volumes by 1.6% on average. Its competing phases and elements may have used any of our builds. Put on one zero, their energies agreed within 0.13 meV per atom in nine of ten, but about one magnetic run in fifty ended in another state."}, "notes": ["A learned potential took the relaxation's first steps, and DFT finished it. No distortion of lower symmetry was looked for, except any that an order of spins or orbitals brings, so the crystal may be unstable against one.", "The hull is built from a list of measured and predicted phases of these elements, in the same method. Most of those were relaxed by a learned potential and then loosely by DFT, which in a few left the potential's cell as it was.", "The states at the Fermi level are averaged over about 0.1 eV.", "A label such as Ce1 counts that element's sites, in the structure's order.", "The formation energy is relative to fcc Ce, graphite, O₂ molecules and N₂ molecules.", "Our list of phases has no other structure of this formula, so none was compared.", "r²SCAN leaves the 4f electron of trivalent Ce at the Fermi level, which can make an insulator a metal. A partly filled 4f shell has several states in r²SCAN, and a calculation can end in one that is up to 0.1 eV per atom above the lowest.", "r²SCAN can give a metal moments that are too large, or that the real one lacks, and can choose the wrong order.", "The moment on Ce is the spin alone, without the orbital moment, which opposes the spin and is usually larger."], "caution": "Some of these results are doubtful; see the notes after them.", "values": {"formation_energy_eV_per_atom": -1.935, "energy_above_hull_meV_per_atom": 1, "cohesive_energy_eV_per_atom": 6.36, "band_gap_eV": 0.0, "states_at_fermi_level_per_eV_per_atom": 0.69, "unenhanced_sommerfeld_coefficient_mJ_per_K2_per_mol_of_atoms": 1.63, "density_g_per_cm3": 7.64, "volume_Å3_per_atom": 16.78, "magnetic_order": "antiferromagnetic", "kind_of_order_is_decided_in_this_method": false, "net_moment_μB_per_formula_unit": 0.0, "dimensions_of_bonding": 3, "is_polar": false, "nearest_neighbours_Å": {"Ce–C": 2.55, "Ce–N": 2.55, "Ce–O": 2.56}, "neighbours": {"Ce1": "3 C at 2.56 Å and 3 O at 2.56 Å [CeC₃O₃ octahedron]", "Ce2": "1 N at 2.55 Å, 2 C at 2.55 Å and 3 O (2 at 2.57 and 1 at 2.58 Å) [CeNC₂O₃ octahedron]", "C": "6 Ce (4 at 2.55 and 2 at 2.56 Å)", "O1": "6 Ce at 2.58 Å", "O2": "6 Ce (2 at 2.56 and 4 at 2.57 Å)", "N": "6 Ce at 2.55 Å"}, "shortest_distances_of_other_pairs_Å": {"Ce–Ce": 3.58}, "lowest_mixture_of_other_formulas": [{"formula": "Ce6C2O3N", "space_group": "C2/m", "share_of_atoms": 0.75, "formation_energy_eV_per_atom": -1.995, "structure_is_from": "Alexandria"}, {"formula": "Ce2CO", "space_group": "I4_1/amd", "share_of_atoms": 0.25, "formation_energy_eV_per_atom": -1.762, "structure_is_from": "Alexandria"}], "energy_above_that_mixture_meV_per_atom": 1}, "structure": {"cell": {"a": 7.27, "c": 17.597}, "sites": [["Ce", "6c", 0, 0, 0.2497], ["Ce", "18h", 0.1661, 0.8339, 0.5825], ["C", "9d", 0.5, 0, 0.5], ["O", "3a", 0, 0, 0], ["O", "9e", 0.5, 0, 0], ["N", "3b", 0, 0, 0.5]], "relaxed_in": "r²SCAN", "before_relaxation": {"source": "a calculated one from the Alexandria database", "space_group": "R-3m", "cell": {"a": 7.206, "c": 17.444}, "sites": [["Ce", "6c", 0, 0, 0.2507], ["Ce", "18h", 0.1658, 0.8342, 0.5831], ["C", "9d", 0.5, 0, 0.5], ["O", "3a", 0, 0, 0], ["O", "9e", 0.5, 0, 0], ["N", "3b", 0, 0, 0.5]]}}, "notes_on_the_results": {"notes": ["Through its 3 C and 3 O, Ce1 shares edges with 12 Ce, and corners with 6 Ce (Ce–C/O–Ce 180°). Through its 2 C, 3 O and 1 N, Ce2 shares edges with 12 Ce, and corners with 6 Ce (Ce–N/C/O–Ce 180°).", "The relaxed crystal is itself among the listed phases, one from Alexandria.", "The magnetic order is undecided, since the lowest states are too close to rank with confidence."]}, "run_times": {"relaxation_and_ground_state": ["The learned potential PET-MAD, first guess at the structure, which DFT may not use (16 atoms): 15 s on 4 vCPUs (AMD EPYC).", "r²SCAN single point, 9 runs (16 atoms): from 23 s (5×5×5 k-mesh, light settings) to 54 s (5×5×5 k-mesh, spin-polarised, light settings) on 4 vCPUs (Intel Xeon), summing to 5.6 min.", "r²SCAN single point, 32 runs (spin-polarised): from 7 s (32 atoms, 64 k-points, light settings) to 8.0 min (32 atoms, 512 k-points) on 16 vCPUs, summing to 31 min.", "r²SCAN relaxation, 4 runs (spin-polarised): from 36 s (16 atoms, 196 k-points, 6 steps) to 6.9 min (16 atoms, 1,024 k-points, 4 steps) on 16 vCPUs (Intel Xeon), summing to 14 min.", "r²SCAN single point with band energies (32 atoms, 512 k-points, bands at 149 k-points, spin-polarised): 10 min on 16 vCPUs (Intel Xeon).", "Together these used 15 vCPU-hours."]}}